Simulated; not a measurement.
{"formula": "MgPtCuGa", "space_group": "F-43m", "property": "optical response and colour of a metal", "method": {"name": "r²SCAN", "program": "dft", "known_error": "In our tests on 21 metals, its reflectance near 633 nm missed the measured one by 4 percentage points in the median, but by 19 to 28 in copper, TiN and AuAl₂, and in an earlier test by 38 in VN."}, "notes": ["The spectrum is that of independent particles, without local fields or spin–orbit coupling. The free electrons' damping isn't calculated, but taken as 0.1 eV. The transitions between bands are smeared by 0.1 eV, and their lifetimes, which would smooth peaks and dips, are left out.", "A reflectance is a flat surface's at normal incidence, and the colour is that of its mirror reflection in daylight. They and ε are means over polarisations. The film is free-standing and has that mean ε, and the sunlight is AM1.5G. The sphere is far smaller than the wavelength, and a value for a range is a mean over photon energy. The dip is the lowest clear local minimum from 390 to 750 nm, and its place is only rough.", "r²SCAN puts the filled d bands of Cu too high, so any transitions from them begin too low, in a true metal by some tenths of an eV.", "The lowest plasmon is taken as the first energy at which ε₁ rises through zero with an ε₂ under 2, or under 5 if that zero is sharp. The strongest peak of energy loss can lie far higher. Over 8 eV ε₁ often grazes zero, so the plasmon can be many eV wide, and another zero could have counted. Its energy hasn't been tested against measurement."], "structure": {"cell": {"a": 6.14}, "sites": [["Mg", "4a", 0, 0, 0], ["Pt", "4c", 0.25, 0.25, 0.25], ["Cu", "4d", 0.75, 0.75, 0.75], ["Ga", "4b", 0.5, 0.5, 0.5]], "relaxed_in": "r²SCAN", "starting_structure": "a calculated one from the Open Quantum Materials Database"}, "values": {"unscreened_plasma_energy_of_free_electrons_eV": 8.06, "lowest_plasmon_eV": 14.98, "interband_onset_eV": null, "reflectance_percent": {"450 nm": 43, "550 nm": 41, "633 nm": 78, "650 nm": 81}, "permittivity_at_633_nm": {"ε1": -8.5, "ε2": 3.8}, "dip_in_reflectance": {"wavelength_nm": 510, "reflectance_percent": 30}, "interband_ε2": {"0.5 eV": 39, "0.75 eV": 36, "1 eV": 11, "1.25 eV": 5.5, "1.5 eV": 3.5, "2 eV": 3.0, "3 eV": 13, "5 eV": 6.4}, "plasmonic_quality_−ε1/ε2_at_633_nm": 2.2, "colour_CIELAB": {"L*": 75, "a*": 28, "b*": 8, "C*": 29}, "sunlight_absorbed_by_an_opaque_piece_percent": 26, "daylight_through_a_10_nm_film_percent": 58, "absorption_of_a_small_sphere_in_water_um2_per_um3": {"400 to 700 nm": 26, "700 to 1350 nm": 1.6}, "mean_interband_ε2_from_800_to_2500_nm": 19}, "ground_state": {"method": "r²SCAN", "program": "dft", "energy_above_hull_meV_per_atom": 90, "magnetic_order": "none"}, "notes_on_the_results": {"notes": ["The mean ε₁ first rises through zero at 2.35 eV, but with an ε₂ of 5.3 that is too damped to count as a plasmon. The lowest zero that is sharp, or has little loss, is the plasmon at 14.98 eV.", "Up to 8 eV, the mean ε₂ of the transitions between bands has local peaks of 51 at 0.6 eV, 14 at 3.2 eV and 5.8 at 7.4 eV. It is already over 1 at 0.3 eV, the lowest energy that is looked at, so no onset is given. A clear window, in which it stays under 1 just above the plasmon, is looked for only where the plasmon lies under 5 eV.", "Between 0.5 and 5 eV, a small sphere of it in water absorbs with its most prominent peak at 2.16 eV, where its cross-section for each volume is 55 μm² per μm³ and ε is −3.8 + 4.2i. By 5 eV that cross-section has risen further, to 67. The sphere's plasmon needs ε₁ near −3.5 and a small ε₂."]}, "run_times": {"this_property": ["r²SCAN single point with independent-particle optics (4 atoms, 1,024 k-points, 55 bands, k·p interpolation between the k-points): 24 s on 4 vCPUs (Intel Xeon)."]}}